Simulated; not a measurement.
{"formula": "RbTlCu2Cl4", "space_group": "I222", "property": "Bader charges", "method": {"name": "r²SCAN+rVV10, with Bader's analysis of the density", "program": "our DFT code", "known_error": "In our tests on over 100 crystals, our DFT code's and VASP's mean charges of an element differed by 0.01 e in the median, and by about 0.3 e at most, in perchlorates, where our DFT code's match a calculation with all the electrons."}, "notes": ["A Bader charge is not an oxidation state: in a salt it's usually smaller, and in an alloy it also counts how the atoms share the space.", "Our own script averages the atoms' charges, and gives any maximum of the density on a bond between two like atoms of a non-metal or metalloid to those atoms.", "The values leave out spin–orbit coupling.", "The remaining notes are on the crystal's structure and ground state.", "r²SCAN binds monovalent Cu in halides too weakly against divalent Cu and the metal, by 0.3 to 0.5 eV for each Cu atom in our tests against measurement. So it makes the real CuCl, CuBr and CuI unstable, and halides with less Cu too stable.", "r²SCAN+rVV10 puts Cu's and Ag's filled d levels too high, so such a compound's gap is typically 1 to 2 eV too narrow, and can close.", "With spin–orbit coupling a gap in r²SCAN+rVV10 is usually too narrow, so it needn't be nearer the real one than the gap without."], "values": {"mean_charges_e": {"Rb": 0.85, "Tl": 0.74, "Cu": 0.55, "Cl": -0.67}, "mean_basin_volumes_Å3": {"Rb": 25.4, "Tl": 29.5, "Cu": 18.6, "Cl": 29.9}}, "structure": {"cell": {"a": 7.411, "b": 7.558, "c": 7.564}, "sites": [["Rb", "2a", 0, 0, 0], ["Tl", "2c", 0, 0, 0.5], ["Cu", "4j", 0, 0.5, 0.1831], ["Cl", "8k", 0.1996, 0.3037, 0.7742]], "relaxed_in": "r²SCAN+rVV10", "starting_structure": "a calculated one from the Alexandria database"}, "ground_state": {"method": "r²SCAN+rVV10", "program": "our DFT code", "energy_above_hull_meV_per_atom": 39, "magnetic_order": "none"}, "run_times": {"this_property": ["Our DFT code, r²SCAN+rVV10 single point with Bader charges (8 atoms, 192 k-points): 38 s on 4 vCPUs (Intel Xeon)."]}}